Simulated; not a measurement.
{"formula": "CaAg2CrF8", "space_group": "P2/m", "property": "effective masses", "method": {"name": "r²SCAN+U without spin–orbit coupling or phonons, as the bare bands' conductivity masses, averaged over each edge's carriers at 300 K", "program": "The DFT code and BoltzTraP2 26.3.1", "known_error": "Our tests don't cover masses that fail their checks, or that are from a gap under 0.1 eV."}, "notes": ["Carrier masses, by BoltzTraP2 on the DFT code's bands in r²SCAN+U without spin–orbit coupling, whose gap is 0.09 eV. They are averaged over the carriers in all of a band edge's valleys at 300 K, with one relaxation time. Below, k is in the reciprocal axes of the conventional cell. The figures in these notes are only a guide, and aren't given as values.", "These masses can depend strongly on the U, and with the same U two codes differed by a quarter in one of our tests. Real carriers in such a crystal may hop as small polarons, which are left out.", "The remaining notes are on the crystal's structure and ground state.", "r²SCAN+U can choose the wrong magnetic order, or give one to a crystal that really has none."], "caution": "Some of these results are doubtful; see the notes after them.", "structure": {"cell": {"a": 4.779, "b": 6.753, "c": 5.305, "beta": 94.91}, "sites": [["Ag", "2i", 0, 0.2631, 0], ["Ca", "1g", 0.5, 0, 0.5], ["Cr", "1h", 0.5, 0.5, 0.5], ["F", "2m", 0.1119, 0, 0.237], ["F", "2n", 0.1605, 0.5, 0.2813], ["F", "4o", 0.3743, 0.2868, 0.7013]], "relaxed_in": "r²SCAN+U (U = 1 eV on Cr)", "starting_structure": "a calculated one from the Alexandria database"}, "values": {"electron_mass_mₑ": null, "hole_mass_mₑ": null}, "ground_state": {"method": "r²SCAN+U", "program": "dft", "energy_above_hull_meV_per_atom": 48, "magnetic_order": "ferrimagnetic", "kind_of_order_is_decided_in_this_method": false}, "notes_on_the_results": {"notes": ["Electrons, whose edge lies at the zone-boundary point k = (0, 0.5, 0.5): 1.78 mₑ along b, 3.43 along [101] and 17.2 at 5° from [10−1], with a harmonic mean of 3.29. Their density-of-states mass, that of one band with both spins which would hold as many carriers as all their valleys do, is 2.53 mₑ. At the edge's own wavevector, the next band of its spin lies 3.49 eV higher. Among the states within 0.1 eV of the edge, that vertical distance falls to about 3.36 eV. The other spin's edge lies about 3.39 eV higher.", "Holes, whose edge lies at the zone-boundary point k = (0, 0.5, 0): 1.52 mₑ along b, 1.98 at 3° from [101] and 18.8 at 9° from [10−1], with a harmonic mean of 2.46. Their density-of-states mass, that of one band with both spins which would hold as many carriers as all their valleys do, is 2.05 mₑ. At the edge's own wavevector, the next band of its spin lies 0.28 eV lower. Among the states within 0.1 eV of the edge, that vertical distance falls to about 0.20 eV. The other spin's edge lies about 0.51 eV lower.", "With a gap under 0.1 eV the masses are unsure, since a slight error in the levels could close it, or change a light mass greatly.", "The remaining notes are on the crystal's structure and ground state.", "The magnetic order is undecided, since the lowest states are too close to rank with confidence.", "The gap depends on the order: in r²SCAN+U and on the same k-points, another state, with opposed spins and no net moment, has a gap that is 0.10 eV wider.", "The crystal has moments on Ag, which has no U, and in our tests on such compounds so narrow a gap in r²SCAN+U was typically a seventh of HSE06's."]}, "run_times": {"this_property": ["r²SCAN+U single point with band energies, 5 runs (12 atoms, 240 k-points, spin-polarised): from 24 s (bands at 296 k-points) to 27 s (bands at 320 k-points) on 16 vCPUs (AMD EPYC), summing to 2.2 min.", "BoltzTraP2, band interpolation and Boltzmann transport (12 atoms, 4 bands, 604 irreducible k-points): 9 s on 4 vCPUs (AMD EPYC).", "Together these used 35 vCPU-minutes."]}}